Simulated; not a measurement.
{"formula": "C10H12CuN2O8S2", "space_group": "P2_1/c", "property": "magnetic ground state among collinear orders", "method": {"name": "r²SCAN+rVV10", "program": "dft", "known_error": "On insulators without a U in our tests, it told rightly whether a magnet has a net moment or is an antiferromagnet in 124 of 135, missed measured ordered moments by 0.4 μB on average, and gave an order to 9 of 22 that really have none. Its competing phases and elements may have used any of our builds. Put on one zero, their energies agreed within 0.13 meV per atom in nine of ten, but about one magnetic run in fifty ended in another state."}, "notes": ["The moments are spins alone, and a site's is that within a sphere whose radius is about 0.4 of its atom's shortest bond.", "A label such as O2 counts that element's sites, in the structure's order.", "r²SCAN binds monovalent Cu in oxides too weakly against divalent Cu and the metal, by about 0.1 eV for each Cu atom in our test against measurement. So it makes Cu₂O unstable against CuO and Cu, though the real one is stable.", "Without a U, the gap in r²SCAN+rVV10 of a compound with moments on an open d shell can be several times too narrow."], "caution": "Some of these results are doubtful; see the notes after them.", "structure": {"cell": {"a": 8.931, "b": 8.743, "c": 9.999, "beta": 119.63}, "sites": [["N", "4e", 0.1358, 0.0368, 0.2244], ["H", "4e", 0.0336, 0.6473, 0.783], ["H", "4e", 0.2167, 0.5148, 0.3991], ["H", "4e", 0.246, 0.2253, 0.1841], ["H", "4e", 0.2877, 0.5795, 0.5655], ["H", "4e", 0.4299, 0.1103, 0.6568], ["H", "4e", 0.4422, 0.2196, 0.9629], ["Cu", "2a", 0, 0, 0], ["C", "4e", 0.1258, 0.5544, 0.8275], ["C", "4e", 0.229, 0.5295, 0.9838], ["C", "4e", 0.2463, 0.1549, 0.2731], ["C", "4e", 0.3464, 0.0902, 0.5352], ["C", "4e", 0.3541, 0.1847, 0.4278], ["O", "4e", 0.0467, 0.7209, 0.0437], ["O", "4e", 0.2213, 0.0066, 0.9976], ["O", "4e", 0.2442, 0.5452, 0.246], ["O", "4e", 0.3572, 0.7404, 0.6689], ["S", "4e", 0.2161, 0.6487, 0.1214]], "relaxed_in": "r²SCAN+rVV10", "starting_structure": "a measured one from the Crystallography Open Database"}, "values": {"magnetic_order": "ferromagnetic", "kind_of_order_is_decided_in_this_method": false, "net_moment_μB_per_formula_unit": 1.0, "magnetisation_T": 0.034, "site_moments_μB": {"N": 0.05, "Cu": 0.68, "O2": 0.03}, "list_of_orders": [{"order": "spins opposed in half of the Cu–Cu pairs at 6.64 Å and half at 8.93 Å", "energy_meV_per_magnetic_atom": -0.2}, {"order": "spins opposed in all of the Cu–Cu pairs at 6.64 Å and all at 8.93 Å", "energy_meV_per_magnetic_atom": 0.0}, {"order": "spins opposed in all of the Cu–Cu pairs at 6.64 Å and none at 8.93 Å", "energy_meV_per_magnetic_atom": 0.0}, {"order": "parallel spins", "energy_meV_per_magnetic_atom": 0}]}, "ground_state": {"method": "r²SCAN+rVV10", "program": "dft", "energy_above_hull_meV_per_atom": 223}, "notes_on_the_results": {"notes": ["By their coarse meshes of k-points, the list's energies can be several meV off.", "The lowest orders that were compared lie within 1 meV per magnetic atom of each other, so in this method the crystal would order only below about 10 K, if at all, unless other pairs of spins couple more strongly.", "The magnetic order is undecided, since the lowest states are too close to rank with confidence. One of them has opposed spins and no net moment, and the values are for another.", "No state is clearly lower than this one, of those found from six collinear starts. The list's distances and energies, per Cu, are from rougher runs with fewer k-points, on the structure relaxed from parallel spins. With the full k-points, and relaxed only where that promised a gain, the best other state lies 0.1 meV per Cu lower. That is so slight that parallel spins are shown by convention. The gap depends on the order: in r²SCAN+rVV10 and on the same k-points, another state, with opposed spins and no net moment, has a gap that is 0.06 eV wider. The list leaves out further states, from 0.0 up."]}}